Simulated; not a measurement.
{"formula": "BaCo2S3", "space_group": "Cmcm", "property": "band gap", "method": {"name": "HSE06, without phonons or spin–orbit coupling", "program": "dft", "known_error": "In our tests on 44 magnetic insulators of 3d metals, HSE06 missed the measured gap, mostly an edge of absorption, by 0.7 eV on average, and was usually too wide."}, "notes": ["Whether the gap is direct is judged in the zone of the magnetic cell, which is twice as large as the crystal's primitive cell and folds its bands.", "HSE06 can open a false gap in a magnetic chalcogenide, pnictide or intermetallic compound of V, Cr, Fe, Co or Ni that is really a metal, or make a real gap far too wide: in one of our tests three times the measured one.", "The remaining notes are on the crystal's structure and ground state.", "r²SCAN's large moments can open a gap in a chalcogenide or pnictide of Fe, Co or Ni that is really a metal, as FeSe is, though a real gap may also be over twice as wide.", "r²SCAN can choose the wrong magnetic order, or give one to a crystal that really has none."], "caution": "The crystal's structure or ground state is in some doubt; see the notes after the results.", "values": {"band_gap_eV": 1.89, "gap_type": "indirect", "least_direct_gap_eV": 2.44}, "structure": {"cell": {"a": 8.892, "b": 11.063, "c": 5.395}, "sites": [["Ba", "4c", 0, 0.1873, 0.25], ["Co", "8e", 0.3411, 0, 0], ["S", "4c", 0, 0.6096, 0.25], ["S", "8g", 0.209, 0.8803, 0.25]], "relaxed_in": "r²SCAN", "starting_structure": "a calculated one from the Alexandria database"}, "ground_state": {"method": "r²SCAN", "program": "dft", "energy_above_hull_meV_per_atom": 55, "band_gap_eV": 0.28, "magnetic_order": "antiferromagnetic", "kind_of_order_is_decided_in_this_method": false}, "notes_on_the_results": {"notes": ["The remaining notes are on the crystal's structure and ground state.", "The magnetic order is undecided, since the runs disagree on how the lowest states rank.", "In its magnetic order, a distortion strains the crystal by up to 0.3% and shifts atoms by up to 0.05 Å, which is averaged out in the structure that is given."]}, "run_times": {"this_property": ["HSE06 single point with band energies (24 atoms, 12 k-points, bands at 6 k-points, spin-polarised): 1.8 min on 16 vCPUs (AMD EPYC)."]}}